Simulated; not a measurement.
{"molecule": "InMe3(thf)", "what": "The cross section and rate for the ionisation of trimethyl(tetrahydrofuran)indium by electrons, with its polarisability, in the gas", "formula": "C7H17InO", "ligands": {"Me": "methyl", "thf": "tetrahydrofuran"}, "about": "Each species is calculated as one molecule in vacuum, in its lowest form found. Molecules are chosen to fill series, and some have never been made.", "series": ["The ions of MMe3(thf), in the gas", "The ions of In(thf)X3, in the gas", "The ions of InMe3L (L neutral), in the gas"], "method": {"structure": "The lowest form found of the neutral, a singlet, from starts that the learned potential OrbMol-v2 proposed. It was relaxed in ωB97X-D3(BJ), in PySCF.", "cross_section": "The binary-encounter-Bethe (BEB) model of Kim and Rudd (Phys. Rev. A 50, 3954), a formula with no fitted constant, on the binding and kinetic energies of Hartree–Fock orbitals from PySCF 2.15.1. Those are in def2-TZVP. The level with the largest share (100%) of the orbital that ωB97X-D3(BJ)'s ion lacks is moved to ωB97M-V's vertical ionisation energy, as is any that lies above that, and the others keep Hartree–Fock's energies, which are often too deep. The rates depend strongly on those levels, so they're rougher than the peak. It's the total over all the ions that a collision gives, but leaves out excitation followed by autoionisation. Orbitals of like energies are listed together. Atoms beyond Ne have that basis uncontracted, and SBKJC core potentials, after Huo and Kim (Chem. Phys. Lett. 319, 576). Ionisation from those cores is left out.", "on_G₀W₀'s_levels": "The same sum, on ωB97X-D3(BJ)'s orbitals in that basis, with their binding energies from PySCF's G₀W₀ (density-fitted, by analytic continuation), and with no level moved. Each estimates a band of the photoelectron spectrum, without spin–orbit coupling, though beyond about 20 eV a real band often breaks up into satellites. Levels that DFT puts deeper than 40 eV only keep DFT's energies, and are marked so. A level's make-up is Löwdin's, in the free atoms' orbitals.", "dipole_and_polarisability": "ωB97M-V without its VV10 term, in PySCF, with all electrons in x2c-TZVPPall and diffuse functions. The polarisability is the electronic part alone, from the dipole in small static fields."}, "checks_against_measurements": ["On 13 measured peak cross sections of main-group molecules (etchants, CO2 and halides of Si, Ga, Ge and Sn), BEB on Hartree–Fock's levels is off by a mean of 1.54 Å² (20.6%), and it misses the limits that were set beforehand (20% in values, 50% in their differences, and 85% of those with the right sign). Its mean signed error is -9.8%, and its largest is 3.71 Å². Its differences between related molecules are 38% off, and 10 of the 11 that are clearly not zero have the right sign. On those 13, BEB on G₀W₀'s levels is off by 22.7%, and misses the limits too. On 7 more (alcohols, oxides of nitrogen and C2H2), which are too few to judge, the two are off by 12.5% and 20.6%, or 16.1% and 19.5% with a rough value for SiMe4.", "The rates, and the cross sections away from the peak, aren't checked.", "On 240 measured photoelectron bands up to 20 eV, of 50 small closed-shell molecules with no metal (matched in order), G₀W₀ is off by a mean of 0.24 eV (1.6%) and at most 1.0 eV, which passes the limit of 3% that was set beforehand. On 58 measured first bands of closed shells, many with heavy atoms, G₀W₀ is off by a mean of 0.15 eV (1.3%) and at most 0.5 eV, which passes the limit of 3% that was set beforehand. Radicals' aren't checked.", "On 16 measured polarisabilities (of hydrides, halides, three metallocenes and OsO4), ωB97M-V is off by a mean of 0.31 Å³ (3.6%), which passes the limit of 6% that was set beforehand, as do its trends. It had no case like this one, so this counts as unchecked."], "vertical_ionisation_energy_eV": {"ωB97M-V": 8.45, "PBE0-D3(BJ)": 8.17, "r²SCAN-D4": 8.0, "B2GP-PLYP-D3(BJ)": 8.32}, "Hartree–Fock_orbitals_[binding_eV,kinetic_eV,electrons]": [[9.2, 31.9, 4, "moved to the ionisation energy"], [12.1, 41.8, 2], [12.9, 40.6, 2], [13.2, 30.7, 2], [13.6, 34.3, 2], [13.8, 27.4, 6], [14.0, 26.6, 6], [14.1, 29.4, 2], [14.7, 41.3, 2], [15.8, 37.4, 2], [16.7, 33.2, 2], [17.4, 36.9, 2], [19.2, 34.0, 4], [22.5, 38.3, 2], [22.9, 41.5, 2], [23.7, 43.0, 4], [24.2, 37.9, 2], [26.5, 115.2, 10], [27.7, 40.3, 2], [29.3, 40.5, 2], [38.5, 66.1, 2], [95.8, 89.6, 6], [143.0, 59.7, 2], [305.6, 436.0, 14], [560.5, 794.4, 2]], "BEB_cross_section_Å²": {"10 eV": 0.625, "12 eV": 1.41, "15 eV": 3.4, "20 eV": 8.53, "30 eV": 16.2, "50 eV": 23.0, "70 eV": 24.6, "100 eV": 24.1, "200 eV": 19.4, "500 eV": 11.6, "1000 eV": 7.09}, "its_peak": {"eV": 76, "Å²": 24.6}, "BEB_rate_coefficient_for_Maxwellian_electrons_m³_per_s": {"kT = 2 eV": {"value": 8e-16, "with_the_methods'_highest_and_lowest_ionisation_energies": [8e-16, 1e-15]}, "kT = 3 eV": {"value": 5.4e-15, "with_the_methods'_highest_and_lowest_ionisation_energies": [5.4e-15, 6.3e-15]}, "kT = 5 eV": {"value": 3.2e-14, "with_the_methods'_highest_and_lowest_ionisation_energies": [3.2e-14, 3.5e-14]}, "kT = 10 eV": {"value": 1.7e-13, "with_the_methods'_highest_and_lowest_ionisation_energies": [1.7e-13, 1.7e-13]}}, "on_G₀W₀'s_levels": {"G₀W₀_levels_[binding_eV,kinetic_eV,electrons,make-up]": [[8.7, 33.3, 4, "76% C 2p"], [10.8, 53.8, 2, "55% O 2p, 21% C 2p"], [11.8, 41.6, 2, "47% C 2p, 25% O 2p"], [12.5, 31.7, 2, "51% C 2p, 45% H 1s"], [12.8, 32.4, 2, "66% C 2p, 27% H 1s"], [13.0, 27.8, 8, "60% C 2p, 35% H 1s"], [13.2, 27.1, 4, "61% C 2p, 34% H 1s"], [13.2, 31.3, 2, "68% C 2p, 28% H 1s"], [13.5, 38.2, 2, "52% C 2p, 21% O 2p"], [14.8, 37.1, 2, "51% C 2p, 29% H 1s"], [15.3, 33.5, 2, "53% C 2p, 23% H 1s"], [16.2, 37.8, 2, "49% C 2p, 24% H 1s"], [17.3, 34.0, 2, "53% C 2p, 21% O 2p"], [17.7, 31.4, 2, "52% C 2p, 21% H 1s"], [20.2, 40.1, 2, "30% C 2p, 29% C 2s"], [20.5, 42.7, 2, "31% C 2s, 28% H 1s"], [20.7, 49.2, 4, "40% C 2s, 34% H 1s"], [21.2, 42.4, 2, "43% C 2s, 35% H 1s"], [22.8, 119.7, 4, "98% In 4d"], [23.0, 104.2, 6, "83% In 4d"], [24.4, 41.4, 2, "52% C 2s, 21% H 1s"], [25.4, 41.8, 2, "54% C 2s"], [32.7, 65.7, 2, "57% O 2s"], [83.6, 89.8, 6, "100% In 4p", "DFT's"], [126.7, 60.5, 2, "98% In 4s", "DFT's"], [279.7, 435.5, 14, "99% C 1s", "DFT's"], [524.1, 793.8, 2, "100% O 1s", "DFT's"]], "BEB_cross_section_Å²": {"10 eV": 0.491, "12 eV": 1.33, "15 eV": 4.16, "20 eV": 10.0, "30 eV": 18.7, "50 eV": 25.9, "70 eV": 27.5, "100 eV": 26.8, "200 eV": 21.5, "500 eV": 12.7, "1000 eV": 7.78}, "its_peak": {"eV": 74, "Å²": 27.5}, "BEB_rate_coefficient_for_Maxwellian_electrons_m³_per_s": {"kT = 2 eV": 8.1e-16, "kT = 3 eV": 6e-15, "kT = 5 eV": 3.7e-14, "kT = 10 eV": 1.9e-13}, "agreement": "Its first level, at 8.62 eV, is 1% above ωB97M-V's vertical ionisation energy without its spin–orbit shift. Its peak is 12% above that on Hartree–Fock's levels, and its rate at kT = 3 eV is 10% above theirs."}, "in_ωB97M-V": {"dipole_moment_D": 3.79, "mean_polarisability_Å³": 19.0}, "atoms_in_ωB97X-D3(BJ)_Å": "In 0.000 0.000 0.000; C 0.510 2.026 -0.551; H 0.039 2.302 -1.508; H 1.600 2.129 -0.679; H 0.180 2.757 0.203; C 0.633 -1.662 -1.228; H 0.165 -1.605 -2.224; H 0.357 -2.635 -0.790; H 1.725 -1.645 -1.379; C -1.625 -0.287 1.408; H -2.569 0.086 0.976; H -1.778 -1.348 1.664; H -1.458 0.273 2.342; C 1.205 -0.170 3.905; C 1.177 -1.612 3.357; C 2.040 -1.521 2.103; O 1.772 -0.210 1.587; C 1.689 0.681 2.713; H 0.212 0.146 4.253; H 1.900 -0.075 4.752; H 1.560 -2.351 4.076; H 0.153 -1.899 3.081; H 1.790 -2.246 1.317; H 3.117 -1.600 2.337; H 2.689 1.109 2.893; H 1.004 1.495 2.436", "run_times": ["ωB97X-D3(BJ) relaxations of a neutral species, with its vibrations, and its single points in four functionals and with spin–orbit coupling, and its ions at that structure, its Hartree–Fock orbitals and its dipole in small fields, in PySCF (26 atoms): 1,147 s on 16 vCPUs (AMD EPYC).", "ωB97X-D3(BJ) single points of a neutral and its cation, with the neutral's Hartree–Fock orbitals and G0W0 levels, in PySCF (26 atoms): 172 s on 16 vCPUs (AMD EPYC)."]}